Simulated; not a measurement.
{"formula": "TlY2AgS4", "space_group": "Cmcm", "property": "Bader charges", "method": {"name": "r²SCAN, with Bader's analysis of the density", "program": "our DFT code", "known_error": "In our tests on over 100 crystals, our DFT code's and VASP's mean charges of an element differed by 0.01 e in the median, and by about 0.3 e at most, in perchlorates, where our DFT code's match a calculation with all the electrons."}, "notes": ["Sites are numbered by element in the order of the structure's list, and are given only where an element's atoms differ by 0.05 e or more.", "A Bader charge is not an oxidation state: in a salt it's usually smaller, and in an alloy it also counts how the atoms share the space.", "Our own script averages the atoms' charges, and gives any maximum of the density on a bond between two like atoms of a non-metal or metalloid to those atoms.", "The values leave out spin–orbit coupling.", "The remaining notes are on the crystal's structure and ground state.", "r²SCAN puts Cu's and Ag's filled d levels too high, so such a compound's gap is typically 0.6 to 1.1 eV too narrow, and can close."], "structure": {"cell": {"a": 4.03, "b": 13.416, "c": 14.324}, "sites": [["Tl", "4c", 0, 0.1132, 0.25], ["Ag", "4c", 0, 0.8282, 0.25], ["Y", "8f", 0, 0.3682, 0.0652], ["S", "4a", 0, 0, 0], ["S", "4c", 0, 0.4406, 0.25], ["S", "8f", 0, 0.2642, 0.5997]], "relaxed_in": "r²SCAN", "starting_structure": "a calculated one from the Alexandria database"}, "values": {"mean_charges_e": {"Tl": 0.65, "Ag": 0.29, "Y": 2.04, "S": -1.25}, "charges_of_unlike_sites_e": {"S1": -1.41, "S2": -1.12, "S3": -1.24}, "mean_basin_volumes_Å3": {"Tl": 28.8, "Ag": 18.8, "Y": 14.8, "S": 29.1}}, "ground_state": {"method": "r²SCAN", "program": "our DFT code", "energy_above_hull_meV_per_atom": 33, "magnetic_order": "none"}, "run_times": {"this_property": ["Our DFT code, r²SCAN single point with Bader charges (16 atoms, 96 k-points): 28 s on 4 vCPUs (Intel Xeon)."]}}